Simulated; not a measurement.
{"formula": "VTe2", "space_group": "R3m", "property": "Bader charges", "method": {"name": "r²SCAN+rVV10, with Bader's analysis of the density", "program": "our DFT code", "known_error": "In our tests on over 100 crystals, our DFT code's and VASP's mean charges of an element differed by 0.01 e in the median, and by about 0.3 e at most, in perchlorates, where our DFT code's match a calculation with all the electrons."}, "notes": ["A Bader charge is not an oxidation state: in a salt it's usually smaller, and in an alloy it also counts how the atoms share the space.", "Our own script averages the atoms' charges, and gives any maximum of the density on a bond between two like atoms of a non-metal or metalloid to those atoms.", "Electrons between the atoms, as in an electride, count as an atom's unless the density has a maximum there.", "The values leave out spin–orbit coupling.", "The remaining notes are on the crystal's structure and ground state.", "r²SCAN+rVV10 can give a metal moments that are too large, or that the real one lacks, and can choose the wrong order."], "caution": "The crystal's structure or ground state is in some doubt; see the notes after the results.", "structure": {"cell": {"a": 3.613, "c": 20.772}, "sites": [["V", "3a", 0, 0, 0], ["Te", "3a", 0, 0, 0.2502], ["Te", "3a", 0, 0, 0.4168]], "relaxed_in": "r²SCAN+rVV10", "starting_structure": "a calculated one from the Open Quantum Materials Database"}, "values": {"mean_charges_e": {"V": 1.12, "Te": -0.56}, "mean_basin_volumes_Å3": {"V": 11.6, "Te": 33.3}}, "ground_state": {"method": "r²SCAN+rVV10", "program": "our DFT code", "energy_above_hull_meV_per_atom": 136, "magnetic_order": "antiferromagnetic", "kind_of_order_is_decided_in_this_method": false}, "notes_on_the_results": {"notes": ["The remaining notes are on the crystal's structure and ground state.", "The crystal lies 136 meV per atom above another structure of this formula, one built by analogy with a form of MnTe₂, in space group Pa-3.", "Another structure of this formula, one from the Materials Project in space group P-3m1, lies 33 meV per atom below the crystal.", "The magnetic order is undecided, since the lowest states are too close to rank with confidence.", "The V ions lie on a symmetry axis and, by a rough count from the net moment, may have their d level partly filled, and no run started from a Jahn–Teller distortion that alternates from ion to ion. So r²SCAN+rVV10 could have missed a gap that needs such a distortion, or an order of the orbitals or charges.", "The ground state's bands, in r²SCAN+rVV10, touch or overlap only slightly, and that functional can close a real gap."]}, "run_times": {"this_property": ["Our DFT code, r²SCAN+rVV10 single point with Bader charges (6 atoms, 1,600 k-points, spin-polarised): 37 s on 16 vCPUs (AMD EPYC)."]}}